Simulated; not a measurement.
{"formula": "TlSr2YCu2O7", "space_group": "P4/mmm", "property": "lattice thermal conductivity", "of": {"temperature_K": 300}, "method": {"name": "harmonic phonons by finite displacements in r²SCAN", "program": "Our DFT code for the forces and phonopy 4.13 for the interpolation, with our own scripts for the force constants and sums", "known_error": "In our tests of r²SCAN, 11 of 136 crystals with a measured structure had an imaginary mode, and in 7 crystals whose lowest mode was at 20i to 73i cm⁻¹, VASP's lay within 9 cm⁻¹ of it."}, "notes": ["The vibrations are calculated without spin–orbit coupling, which can shift them with such heavy atoms.", "The remaining notes are on the crystal's structure and ground state.", "r²SCAN can choose the wrong magnetic order, or give one to a crystal that really has none."], "caution": "Some of these results are doubtful; see the notes after them.", "values": {"conductivity_W_per_m_K": null}, "structure": {"cell": {"a": 3.79, "c": 11.993}, "sites": [["Tl", "1a", 0, 0, 0], ["Sr", "2h", 0.5, 0.5, 0.2075], ["Y", "1d", 0.5, 0.5, 0.5], ["Cu", "2g", 0, 0, 0.3639], ["O", "1c", 0.5, 0.5, 0], ["O", "2g", 0, 0, 0.1735], ["O", "4i", 0, 0.5, 0.3792]], "relaxed_in": "r²SCAN", "starting_structure": "a calculated one from the Materials Project"}, "ground_state": {"method": "r²SCAN", "program": "our DFT code", "energy_above_hull_meV_per_atom": 0, "magnetic_order": "antiferromagnetic"}, "notes_on_the_results": {"notes": ["No conductivity was calculated, since the Boltzmann equation needs every phonon to be real.", "There are imaginary modes at 4 of the 6 wavevectors that were calculated. The lowest calculated mode is 109i cm⁻¹ at Γ. It has 68% of its kinetic energy on O and 30% on Tl, and moves the atoms mostly perpendicular to c. O moves furthest. So the crystal would distort at 0 K, unless zero-point motion prevents it. Heat can make such a structure stable, which harmonic phonons can't show.", "The remaining notes are on the crystal's structure and ground state.", "Without a U, the gap in r²SCAN of a compound with moments on an open d shell can be several times too narrow."]}, "run_times": {"this_property": ["Our DFT code, r²SCAN single point, 43 runs (spin-polarised): from 28 s (26 atoms, 144 k-points) to 3.5 min (52 atoms, 72 k-points) on 16 vCPUs (AMD EPYC), summing to 86 min.", "Our DFT code, PBEsol+U single point, 3 runs (26 atoms, spin-polarised): from 24 s (32 k-points) to 49 s (128 k-points) on 4 vCPUs (AMD EPYC), summing to 99 s.", "Our DFT code, PBEsol+U search for the lowest filling of the orbitals (26 atoms, 8 k-points, spin-polarised, light settings): 16 s on 4 vCPUs (AMD EPYC).", "Our DFT code, PBEsol+U relaxation (26 atoms, 64 k-points, spin-polarised, 6 steps): 22 s on 16 vCPUs (AMD EPYC).", "Our DFT code, PBEsol+U single point with band energies, 3 runs (26 atoms, 128 k-points, spin-polarised): from 18 s (bands at 18 k-points) to 32 s (bands at 55 k-points) on 16 vCPUs (AMD EPYC), summing to 72 s.", "Our DFT code, PBEsol+U DFPT permittivity and Born charges with their ground state (26 atoms, 64 k-points, further k-points of its own for the field's response, spin-polarised): 2.1 min on 16 vCPUs (AMD EPYC).", "phonopy, phonon spectrum and thermal properties from given force constants (13 atoms): 2 s on 4 vCPUs (AMD EPYC).", "phonopy, phonon density of states from given force constants (13 atoms): 1 s on 4 vCPUs (AMD EPYC).", "Together these used 24 vCPU-hours."]}}